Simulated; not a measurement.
{"formula": "RbBe2F5", "space_group": "C2", "property": "elastic stiffness", "method": {"name": "r²SCAN, from the stresses under strains of about 1% with the atoms relaxed, at 0 K", "program": "dft", "known_error": "In our tests of r²SCAN on semiconductors and insulators without moments, the bulk modulus was typically 6% from the measured one (167 crystals), and the shear modulus 4%, mostly too high (57)."}, "notes": ["The constants are the independent ones, in Voigt's notation, with x along a and y in the plane of a and b.", "The first three moduli are a polycrystal's, as Hill's means of Reuss's and Voigt's bounds, and they give the sound speeds and the Debye temperature. The hydrostatic bulk modulus is a single crystal's, in the limit of zero pressure. The minimum conductivity is Cahill's estimate of what vibrations alone would carry in the same solid fully disordered, at high temperature, and isn't the crystal's.", "An elastically stable crystal can still have unstable vibrations.", "The remaining notes are on the crystal's structure and ground state.", "The gap of a halide in r²SCAN is typically 25 to 35% too narrow, by our tests."], "values": {"bulk_modulus_GPa": 20.5, "shear_modulus_GPa": 15.1, "young_modulus_GPa": 36.3, "poisson_ratio": 0.2, "elastically_stable": true, "elastic_constants_GPa": {"C11": 57.5, "C12": 14.3, "C13": 15.9, "C22": 40.4, "C23": 9.0, "C33": 27.6, "C44": 16.7, "C55": 20.7, "C66": 20.3, "C15": 5.8, "C25": -15.1, "C35": -0.9, "C46": -5.3}, "density_g_per_cm3": 2.93, "hydrostatic_bulk_modulus_GPa": 18.3, "bulk_modulus_bounds_GPa": [18.3, 22.7], "shear_modulus_bounds_GPa": [12.9, 17.3], "universal_anisotropy_index": 2.0, "bulk_over_shear_modulus": 1.36, "young_moduli_along_x_y_z_GPa": [39.5, 22.8, 22.5], "linear_compressibilities_along_x_y_z_per_TPa": [1.52, 25.2, 27.8], "longitudinal_sound_speed_km_per_s": 3.72, "transverse_sound_speed_km_per_s": 2.27, "mean_sound_speed_km_per_s": 2.5, "debye_temperature_K": 309, "minimum_lattice_thermal_conductivity_W_per_m_K": 0.79}, "structure": {"cell": {"a": 8.184, "b": 4.474, "c": 6.157, "beta": 94.76}, "sites": [["Rb", "2a", 0, 0, 0], ["Be", "4c", 0.1657, 0.5839, 0.5885], ["F", "2b", 0, 0.7378, 0.5], ["F", "4c", 0.1622, 0.4804, 0.8179], ["F", "4c", 0.1967, 0.3265, 0.4248]], "relaxed_in": "r²SCAN", "starting_structure": "a calculated one from the Materials Project"}, "ground_state": {"method": "r²SCAN", "program": "dft", "energy_above_hull_meV_per_atom": 0, "magnetic_order": "none"}, "notes_on_the_results": {"notes": ["The remaining notes are on the crystal's structure and ground state.", "The crystal's relaxation began in space group P1 with 8 atoms in the primitive cell, and ended within 0.03 Å of the higher symmetry of space group C2."]}, "run_times": {"this_property": ["r²SCAN relaxation in a fixed cell for the elastic constants, 13 runs (8 atoms, 196 k-points): from 9 s (4 steps) to 16 s (5 steps) on 16 vCPUs (AMD EPYC), summing to 2.5 min."]}}